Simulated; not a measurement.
{"formula": "AgIn2AsS2", "space_group": "I-4m2", "property": "Seebeck coefficient against doping and temperature", "of": {"carriers": "holes"}, "method": {"name": "Boltzmann equation at a constant relaxation time, on r²SCAN's bands with spin–orbit coupling and without rVV10", "program": "The DFT code and BoltzTraP2 26.3.1", "known_error": "In our tests on 18 doped crystals with gaps under 1 eV in r²SCAN, it missed 76 measured coefficients by 24 μV/K in the median, and nine in ten by under 100. Our checks add no k-points between the lines that a note describes, so a value can occasionally be off by several times what they show, above all where many bands cross near an edge, as in a supercell."}, "notes": ["The undoped values hang on the gap, and the coefficient above all on the assumption that electrons and holes have the same relaxation time. At 300 K they hold only for a perfect crystal, since a real one's defects can outnumber so few carriers.", "Each mass is that of one parabolic band with as many holes and the same conductivity or Seebeck coefficient. Those are of the holes alone, and count the undoped crystal's own among them.", "The values without an axis are for grains of all orientations side by side.", "While one sign of carrier conducts, the coefficient depends on how the relaxation time changes with energy, and not on its length. The second set of values has scattering in proportion to the density of states, which in doped crystals missed measurements by more, nearly always falling short, and sometimes had the wrong sign.", "The highest power factor is sought among the dopings of 10¹⁷ to 10²¹ per cm³ that give the coefficient the carriers' own sign, and leave the Fermi level within 0.5 eV of the gap.", "Doping only moves the Fermi level in the static crystal's bands, which is crude at 10²¹ per cm³. Phonon drag and polarons are left out, and whether the crystal can be so doped or so heated isn't calculated.", "The remaining notes are on the crystal's structure and ground state.", "r²SCAN+rVV10 puts Cu's and Ag's filled d levels too high, so such a compound's gap is typically 0.6 to 1.1 eV too narrow, and can close."], "caution": "Some of these results are doubtful; see the notes after them.", "values": {"net_doping_per_cm3": [1e+18, 1e+19, 1e+20, 1e+21], "seebeck_coefficient_microvolt_per_K": {"300 K": [530, 339, 160, 55], "600 K": [-79, 374, 253, 105], "900 K": [-105, 50, 298, 146]}, "seebeck_coefficient_with_scattering_by_density_of_states_microvolt_per_K": {"300 K": [170, 256, 100, 7], "600 K": [-221, -284, 120, 38], "900 K": [-127, -174, -165, 61]}, "seebeck_coefficient_by_axis_microvolt_per_K": {"a": {"300 K": [530, 339, 160, 59], "600 K": [-74, 377, 256, 113], "900 K": [-97, 63, 306, 155]}, "c": {"300 K": [530, 339, 162, 45], "600 K": [-93, 365, 246, 79], "900 K": [-126, 12, 274, 112]}}, "conductivity_over_relaxation_time_1e18_per_ohm_m_s": {"300 K": [0.041, 0.41, 3.9, 28], "600 K": [0.22, 0.37, 3.3, 25], "900 K": [1.1, 0.83, 2.8, 23]}, "conductivity_over_relaxation_time_by_axis_1e18_per_ohm_m_s": {"a": {"300 K": [0.046, 0.45, 4.3, 31], "600 K": [0.25, 0.42, 3.7, 29], "900 K": [1.2, 0.92, 3.3, 27]}, "c": {"300 K": [0.031, 0.31, 2.9, 22], "600 K": [0.17, 0.28, 2.5, 18], "900 K": [0.86, 0.64, 2.0, 14]}}, "undoped_seebeck_coefficient_microvolt_per_K": {"300 K": -342, "600 K": -164, "900 K": -115}, "undoped_seebeck_coefficient_with_scattering_by_density_of_states_microvolt_per_K": {"300 K": -412, "600 K": -186, "900 K": -121}, "undoped_seebeck_coefficient_by_axis_microvolt_per_K": {"a": {"300 K": -341, "600 K": -160, "900 K": -108}, "c": {"300 K": -345, "600 K": -174, "900 K": -134}}, "undoped_conductivity_over_relaxation_time_1e18_per_ohm_m_s": {"300 K": 0.0085, "600 K": 0.29, "900 K": 1.1}, "undoped_conductivity_over_relaxation_time_by_axis_1e18_per_ohm_m_s": {"a": {"300 K": 0.0095, "600 K": 0.32, "900 K": 1.2}, "c": {"300 K": 0.0064, "600 K": 0.23, "900 K": 0.91}}, "undoped_carriers_of_each_sign_per_cm3": {"300 K": 2.1e+16, "600 K": 9.5e+17, "900 K": 4.8e+18}, "fermi_level_below_the_valence_band_top_eV": {"300 K": [-0.09, -0.02, 0.05, 0.21], "600 K": [-0.22, -0.12, 0.0, 0.19], "900 K": [-0.3, -0.24, -0.07, 0.15]}, "conductivity_mass_in_electron_masses": {"300 K": [0.69, 0.69, 0.73, 1.0], "600 K": [0.83, 0.83, 0.86, 1.1], "900 K": [1.0, 1.0, 1.0, 1.2]}, "seebeck_mass_in_electron_masses": {"300 K": [1.4, 1.4, 1.4, 1.9], "600 K": [1.6, 1.6, 1.6, 1.9], "900 K": [1.8, 1.8, 1.8, 2.0]}, "highest_power_factor_over_relaxation_time_1e10_W_per_m_K2_s": {"300 K": 10, "600 K": 29, "900 K": 49}, "doping_at_that_power_factor_per_cm3": {"300 K": 2e+20, "600 K": 6e+20, "900 K": 1e+21}, "seebeck_coefficient_at_that_power_factor_microvolt_per_K": {"300 K": 129, "600 K": 133, "900 K": 148}, "gap_of_these_bands_eV": 0.26}, "structure": {"cell": {"a": 4.153, "c": 17.762}, "sites": [["Ag", "2a", 0, 0, 0], ["In", "4e", 0, 0, 0.3378], ["As", "2c", 0, 0.5, 0.25], ["S", "4f", 0, 0.5, 0.5826]], "relaxed_in": "r²SCAN+rVV10", "starting_structure": "a calculated one, made by putting other elements into a structure from the Materials Project or the Crystallography Open Database and relaxing it with the learned potential PET-OMat"}, "ground_state": {"method": "r²SCAN+rVV10", "program": "dft", "energy_above_hull_meV_per_atom": 54, "magnetic_order": "none"}, "notes_on_the_results": {"notes": ["The undoped crystal's own electrons and holes change the coefficient by 10 μV/K or more up to 10¹⁹ per cm³ at 600 K and up to 10²⁰ at 900 K, and the second set's often at heavier doping and lower temperature too. Those values, of which some even have their sign reversed, hang on the gap, and on giving electrons and holes the same relaxation time. r²SCAN usually makes a gap too narrow. HSE06 gives these bands a gap of 0.77 eV.", "The bands have a gap of 0.26 eV, against a gap of 0.28 eV without spin–orbit coupling.", "Within 0.3 eV of their top, the valence bands have maxima at Γ (one valley), at Γ (one valley, 0.02 eV lower) and at Γ (one valley, 0.26 eV lower).", "The sums count the calculated bands' states within 1.2 eV of the band edges, with BoltzTraP2's limit on the Fermi function's argument (fd._FD_XMAX) set to 60. For the second set, our script finds the mean squared velocity at each energy in bins of 0.005 meV, on up to eight randomly shifted k-meshes.", "BoltzTraP2 interpolated the bands from 377 k-points that symmetry leaves distinct, and misses further points near the edges by about 2 meV. The crystal's lattice planes lie up to 8.9 Å apart, so each k-point near a band edge was put on a line of 12 across the zone, at right angles to those planes. As a check, the sums were repeated with lines of half as many, and with a Fourier series that is smoother from one line to the next, and on a coarser mesh of the interpolated bands, each time with other random shifts. That changes the given tables of Seebeck coefficients and conductivities by 5% or less, with a coefficient's size taken as at least 86 μV/K and at most 500."]}, "run_times": {"this_property": ["r²SCAN single point, 2 runs (6 atoms): 6 s (64 k-points) and 10 s (243 k-points) on 4 vCPUs (Intel Xeon).", "r²SCAN single point with band energies, 3 runs (6 atoms, 144 k-points): from 9 s (bands at 3 k-points) to 32 s (bands at 87 k-points) on 4 vCPUs, summing to 57 s.", "r²SCAN+SOC single point with band energies, 3 runs (6 atoms, 147 k-points): from 11 s (bands at 30 k-points) to 19 s (bands at 89 k-points) on 16 vCPUs (AMD EPYC), summing to 44 s.", "r²SCAN+SOC single point with band energies, 2 runs (6 atoms, 147 k-points): 26 s (bands at 15 k-points) and 3.2 min (bands at 226 k-points) on 4 vCPUs.", "BoltzTraP2, band interpolation and Boltzmann transport, 4 runs (6 atoms, 10 bands): from 18 s to 53 s (both of those: 377 irreducible k-points) on 4 vCPUs (Intel Xeon), summing to 2.2 min.", "BoltzTraP2, band interpolation and search for valleys (6 atoms, 10 bands, 157 irreducible k-points): 8 s on 4 vCPUs (AMD EPYC).", "Together these used 40 vCPU-minutes."]}}